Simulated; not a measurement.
{"formula": "BaCaMgAsP", "space_group": "Cmc2_1", "property": "Raman spectrum", "method": {"name": "harmonic modes at Γ, from force constants by displacements in r²SCAN+rVV10, and Born charges and Raman tensors by perturbation theory in r²SCAN, with Placzek's formula for a powder's areas at 532 nm and 300 K, off resonance", "program": "The DFT code, with our own scripts for the modes, their symmetries and their areas", "known_error": "In our tests on 40 insulators, half of 110 measured Raman lines were met within 1.4%, and nine in ten within 7%; the line of largest area was the one that is measured strongest in 8 of 10 crystals (whose spectra we took from memory), and no efficiency was set against a measured one."}, "notes": ["Strongest means of largest area. Widths aren't calculated, and a narrow line may stand taller.", "Only a few kinds of bond are examined in naming a mode's motion, so it may also stretch others.", "Stability away from Γ wasn't calculated."], "caution": "Some of these results are doubtful; see the notes after them.", "values": {"lines_allowed_by_symmetry": 27, "strongest_line_cm-1": 308, "strongest_line_percent_of_area": 17, "strongest_line_efficiency_1e-9_per_cm_per_sr": 550, "total_efficiency_1e-9_per_cm_per_sr": 3200, "lines": [{"frequency_cm-1": 67, "symmetry": "A1", "area_percent_of_strongest": 19, "kinetic_energy_and_motion": "Ba 62%, As 21%"}, {"frequency_cm-1": 70, "symmetry": "A2", "area_percent_of_strongest": 10, "kinetic_energy_and_motion": "Ba 96%"}, {"frequency_cm-1": 82, "symmetry": "B1", "area_percent_of_strongest": 13, "kinetic_energy_and_motion": "Ba 53%, As 25%, Ca 17%"}, {"frequency_cm-1": 85, "symmetry": "B2", "area_percent_of_strongest": "<1", "kinetic_energy_and_motion": "Ba 95%"}, {"frequency_cm-1": 88, "symmetry": "A1", "area_percent_of_strongest": 26, "kinetic_energy_and_motion": "Ba 69%"}, {"frequency_cm-1": 116, "symmetry": "A1", "area_percent_of_strongest": 3, "kinetic_energy_and_motion": "As 38%, Ca 36%"}, {"frequency_cm-1": 123, "symmetry": "B2", "area_percent_of_strongest": 3, "kinetic_energy_and_motion": "Ba 47%, As 45%"}, {"frequency_cm-1": 127, "symmetry": "B2", "area_percent_of_strongest": "<1", "kinetic_energy_and_motion": "P 38%, As 32%, Mg 16%"}, {"frequency_cm-1": 131, "symmetry": "A2", "area_percent_of_strongest": 45, "kinetic_energy_and_motion": "As 97%"}, {"frequency_cm-1": 158, "symmetry": "A1", "area_percent_of_strongest": 75, "kinetic_energy_and_motion": "As 41%, Ca 25%, P 17%"}, {"frequency_cm-1": 161, "symmetry": "A2", "area_percent_of_strongest": 47, "kinetic_energy_and_motion": "P 59%, Mg 39%"}, {"frequency_cm-1": 161, "symmetry": "B1", "area_percent_of_strongest": 10, "kinetic_energy_and_motion": "As 41%, P 30%, Mg 22%"}, {"frequency_cm-1": 166, "symmetry": "A2", "area_percent_of_strongest": 3, "kinetic_energy_and_motion": "Ca 99%"}, {"frequency_cm-1": 170, "symmetry": "A1", "area_percent_of_strongest": 60, "kinetic_energy_and_motion": "P 55%, Ca 21%, As 18%"}, {"frequency_cm-1": 175, "symmetry": "B2", "area_percent_of_strongest": 37, "kinetic_energy_and_motion": "As 58%, Ca 20%, P 19%"}, {"frequency_cm-1": 181, "symmetry": "A1", "area_percent_of_strongest": 56, "kinetic_energy_and_motion": "Ca 70%, As 26%"}, {"frequency_cm-1": 186, "symmetry": "B2", "area_percent_of_strongest": 4, "kinetic_energy_and_motion": "Ca 52%, Mg 38%"}, {"frequency_cm-1": 200, "symmetry": "B1", "area_percent_of_strongest": 2, "kinetic_energy_and_motion": "Ca 63%, P 21%"}, {"frequency_cm-1": 208, "symmetry": "B2", "area_percent_of_strongest": 8, "kinetic_energy_and_motion": "P 42%, As 29%, Ca 19%"}, {"frequency_cm-1": 219, "symmetry": "A1", "area_percent_of_strongest": 39, "kinetic_energy_and_motion": "Mg 81%; stretches Mg–As"}, {"frequency_cm-1": 223, "symmetry": "A1", "area_percent_of_strongest": 17, "kinetic_energy_and_motion": "P 64%, Mg 26%"}, {"frequency_cm-1": 231, "symmetry": "B2", "area_percent_of_strongest": 4, "kinetic_energy_and_motion": "P 61%, Ca 29%"}, {"frequency_cm-1": 266, "symmetry": "B2", "area_percent_of_strongest": "<1", "kinetic_energy_and_motion": "Mg 44%, Ca 43%"}, {"frequency_cm-1": 289, "symmetry": "B2", "area_percent_of_strongest": 5, "kinetic_energy_and_motion": "Mg 73%; stretches Mg–As"}, {"frequency_cm-1": 308, "symmetry": "A1", "area_percent_of_strongest": 100, "kinetic_energy_and_motion": "Mg 56%, P 33%"}, {"frequency_cm-1": 327, "symmetry": "B1", "area_percent_of_strongest": 2, "kinetic_energy_and_motion": "Mg 61%, P 38%; stretches Mg–P"}, {"frequency_cm-1": 327, "symmetry": "A2", "area_percent_of_strongest": "<1", "kinetic_energy_and_motion": "Mg 60%, P 39%; stretches Mg–P"}], "optical_modes_by_where_symmetry_allows_them": {"Raman": "5A2", "Raman and infrared": "9A1 + 4B1 + 9B2"}, "mean_electronic_permittivity": 7.78}, "structure": {"cell": {"a": 4.394, "b": 17.381, "c": 7.118}, "sites": [["Ba", "4a", 0, 0.2018, 0], ["Ca", "4a", 0, 0.0287, 0.309], ["Mg", "4a", 0, 0.4066, 0.1412], ["As", "4a", 0, 0.4443, 0.5171], ["P", "4a", 0, 0.1613, 0.5511]], "relaxed_in": "r²SCAN+rVV10", "starting_structure": "a calculated one from the Open Quantum Materials Database"}, "ground_state": {"method": "r²SCAN+rVV10", "program": "dft", "energy_above_hull_meV_per_atom": 4, "magnetic_order": "none"}, "notes_on_the_results": {"notes": ["The line at 158 cm⁻¹ is 75% as strong as the strongest, so the calculation's error could make them change places.", "In the vibration at 308 cm⁻¹, with the largest move of an atom taken as 0.1 Å, the first-order changes of length include +0.08 Å for Mg–P (2.57 Å long), −0.07 Å for Mg–As (2.74 to 2.75 Å long), +0.08 Å for Ca–P (2.88 Å long) and −0.05 to −0.01 Å for Ba–P (3.26 to 3.27 Å long).", "With a least direct gap of only 1.21 eV in r²SCAN+rVV10, the Raman strengths are rough, and in our test a gap of 1.2 eV gave ZnO the wrong strongest line. They grow fast as a gap narrows, so any error in the gap shows in them, and a laser of 2.33 eV that is near the real gap, or above it, gives other strengths, by resonance.", "Polar modes are given at their transverse frequencies, with only the Raman area that is scattered within about 15 cm⁻¹ of those. Their longitudinal and oblique waves scatter at other frequencies, up to 360 cm⁻¹, and are left out of the lines, the total and the shares.", "The remaining notes are on the crystal's structure and ground state.", "At its size, the gap in r²SCAN+rVV10 is typically 20 to 40% too narrow, by our tests, and can be under half the real one."]}, "run_times": {"this_property": ["r²SCAN+rVV10 finite-difference Γ-point phonons with their ground state (10 atoms, 120 k-points): 4.5 min on 16 vCPUs (Intel Xeon).", "r²SCAN DFPT permittivity and Born charges with their ground state (10 atoms, 120 k-points, further k-points of its own for the field's response): 30 s on 16 vCPUs (AMD EPYC).", "r²SCAN DFPT Raman tensors and χ⁽²⁾ with their ground state (10 atoms, 48 k-points, 384-point k-mesh for the density and further k-points of its own for the field's response): 11 min on 16 vCPUs (Intel Xeon).", "Together these used 4.2 vCPU-hours."]}}